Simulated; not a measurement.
{"formula": "Ce3Nd4SmN8", "space_group": "R-3m", "property": "relaxed structure and formation energy", "method": {"name": "r²SCAN", "program": "our DFT code", "known_error": "On compounds of trivalent lanthanides with 4f in the core in our tests, it missed measured volumes by 1.5% and five formation enthalpies by 0.1 eV per atom on average. Its competing phases and elements may have used any of our builds. Put on one zero, their energies agreed within 0.13 meV per atom in nine of ten, but about one magnetic run in fifty ended in another state."}, "notes": ["A learned potential took the relaxation's first steps, and DFT finished it. No distortion of lower symmetry was looked for, except any that an order of spins or orbitals brings, so the crystal may be unstable against one.", "The hull is built from a list of measured and predicted phases of these elements, in the same method. Most of those were relaxed by a learned potential and then loosely by DFT, which in a few left the potential's cell as it was.", "The states at the Fermi level are averaged over about 0.1 eV.", "A label such as Nd1 counts that element's sites, in the structure's order.", "The formation energy is relative to fcc Ce, double hcp Nd, rhombohedral Sm and N₂ molecules.", "Our list of phases has no other structure of this formula, so none was compared.", "Nd and Sm are calculated as trivalent, with their 4f electrons held in the core, so those moments and levels are left out. Their PAW files are pslibrary's, regenerated with an added f projector that was set by agreement with VASP.", "Holding 4f in the core leaves false steps in formation energy from one lanthanide to the next. The energy above the hull mostly cancels these steps. r²SCAN leaves the 4f electron of trivalent Ce at the Fermi level, which can make an insulator a metal. A partly filled 4f shell has several states in r²SCAN, and a calculation can end in one that is up to 0.1 eV per atom above the lowest. A frozen 4f shell overstates the lanthanides' contraction.", "r²SCAN can give a metal moments that are too large, or that the real one lacks, and can choose the wrong order.", "The moment on Ce is the spin alone, without the orbital moment, which opposes the spin and is usually larger."], "caution": "Some of these results are doubtful; see the notes after them.", "structure": {"cell": {"a": 7.217, "c": 17.693}, "sites": [["Ce", "9d", 0.5, 0, 0.5], ["Nd", "3a", 0, 0, 0], ["Nd", "9e", 0.5, 0, 0], ["Sm", "3b", 0, 0, 0.5], ["N", "6c", 0, 0, 0.2467], ["N", "18h", 0.1651, 0.8349, 0.0866]], "relaxed_in": "r²SCAN", "before_relaxation": {"source": "a calculated one from the Alexandria database", "space_group": "R-3m", "cell": {"a": 7.211, "c": 17.667}, "sites": [["Ce", "9d", 0.5, 0, 0.5], ["Nd", "3a", 0, 0, 0], ["Nd", "9e", 0.5, 0, 0], ["Sm", "3b", 0, 0, 0.5], ["N", "6c", 0, 0, 0.2449], ["N", "18h", 0.1638, 0.8362, 0.0879]]}}, "values": {"formation_energy_eV_per_atom": -1.668, "energy_above_hull_meV_per_atom": 1, "band_gap_eV": 0.0, "states_at_fermi_level_per_eV_per_atom": 0.48, "unenhanced_sommerfeld_coefficient_mJ_per_K2_per_mol_of_atoms": 1.14, "density_g_per_cm3": 7.86, "volume_Å3_per_atom": 16.63, "magnetic_order_without_the_4f_moments_of_Nd_and_Sm": "antiferromagnetic", "kind_of_order_is_decided_in_this_method": false, "net_moment_without_the_4f_moments_of_Nd_and_Sm_μB_per_formula_unit": 0.0, "dimensions_of_bonding": 3, "is_polar": false, "nearest_neighbours_Å": {"Ce–N": 2.51, "Sm–N": 2.53, "Nd–N": 2.57}, "neighbours": {"Ce": "6 N (4 at 2.51 and 2 at 2.52 Å), 4 Ce at 3.61 Å, 2 Sm at 3.61 Å and 6 Nd at 3.61 Å [CeN₆ octahedron]", "Nd1": "6 N at 2.57 Å, 6 Nd at 3.61 Å and 6 Ce at 3.61 Å [NdN₆ octahedron]", "Nd2": "6 N at 2.59 Å, 6 Nd at 3.61 Å, 4 Ce at 3.61 Å and 2 Sm at 3.61 Å [NdN₆ octahedron]", "Sm": "6 N at 2.53 Å, 6 Ce at 3.61 Å and 6 Nd at 3.61 Å [SmN₆ octahedron]", "N1": "3 Ce at 2.52 Å and 3 Nd at 2.59 Å", "N2": "2 Ce at 2.51 Å, 1 Sm at 2.53 Å and 3 Nd (1 at 2.57 and 2 at 2.59 Å)"}, "lowest_mixture_of_other_formulas": [{"formula": "CeNdN2", "space_group": "R-3m", "share_of_atoms": 0.583, "formation_energy_eV_per_atom": -1.664, "structure_is_from": "the Materials Project"}, {"formula": "CeNd4N5", "space_group": "I4/m", "share_of_atoms": 0.26, "formation_energy_eV_per_atom": -1.632, "structure_is_from": "Alexandria"}, {"formula": "CeSm4N5", "space_group": "I4/m", "share_of_atoms": 0.156, "formation_energy_eV_per_atom": -1.751, "structure_is_from": "Alexandria"}], "energy_above_that_mixture_meV_per_atom": 1}, "notes_on_the_results": {"notes": ["Through its 6 N, Ce shares edges with 4 Ce, 6 Nd and 2 Sm, and corners with 6 Nd. Through its 6 N, Nd1 shares edges with 6 Ce and 6 Nd, and corners with 6 Sm. Through its 6 N, Nd2 shares edges with 4 Ce, 6 Nd and 2 Sm, and corners with 6 Ce. Through its 6 N, Sm shares edges with 6 Ce and 6 Nd, and corners with 6 Nd.", "The magnetic order is undecided, since the lowest states are too close to rank with confidence."]}, "run_times": {"relaxation_and_ground_state": ["The learned potential PET-OMat, first guess at the structure, which DFT may not use (16 atoms): 6 s on 4 vCPUs (Intel Xeon).", "Our DFT code, r²SCAN single point, 4 runs (16 atoms): from 8 s (5×5×5 k-mesh, light settings) to 49 s (5×5×5 k-mesh, spin-polarised, light settings) on 4 vCPUs (Intel Xeon), summing to 1.8 min.", "Our DFT code, r²SCAN single point, 12 runs (spin-polarised): from 18 s (16 atoms, 5×5×5 k-mesh, light settings) to 2.9 min (32 atoms, 512 k-points) on 16 vCPUs (Intel Xeon), summing to 14 min.", "Our DFT code, r²SCAN relaxation (16 atoms, 196 k-points, spin-polarised, 6 steps): 29 s on 16 vCPUs (Intel Xeon).", "Our DFT code, r²SCAN single point with band energies (32 atoms, 512 k-points, bands at 68 k-points, spin-polarised): 2.8 min on 16 vCPUs (Intel Xeon).", "Together these used 4.7 vCPU-hours."]}}